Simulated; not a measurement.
{"formula": "SmCo2Al8", "space_group": "Pbam", "property": "orbital make-up of the electronic states", "method": {"name": "r²SCAN, with Löwdin's projections of the states", "program": "our DFT code", "known_error": "In our tests on 61 crystals, our DFT code and VASP agreed within 0.05 eV on a centre and 1 point on a share nine times in ten, but another choice of orbitals often changes a share by 10 to 60% of itself, and typically moves a centre by 0.1 eV, or by 0.3 for an early metal's d and 0.7 for a metal's p."}, "notes": ["Our DFT code projects the states on free atoms' orbitals, made orthogonal by Löwdin's method, and our own script averages over energy, so counts and shares are approximate.", "A shell's centre is the mean energy of the middle 80% of its filled states, over all its element's atoms, and its marks are the means around their 10% and 90% points. Its count includes its share of the bonds, so a formally empty shell has one too.", "Energies are from the Fermi level, and states are counted down to −12 eV, or −17 for Sm 5d and Al 3p. A shell may have gaps between its marks, so its centre is a mean and needn't be a level. Weight in a distant band can pull a mark far out, and the centre too.", "Densities of states are of both spins, and are converged to about 5%, except beside narrow peaks and in dips. Those at the Fermi level are averaged over about 0.1 eV, so beside a steep edge they take in its tail.", "The rest of the states lies in shells that aren't named, such as most elements' outer s, or in no orbital, as between the atoms. Most metals' empty p shells aren't projected on, so their neighbours' counts and shares take in part of that weight.", "The d shell of Sm is wide enough to take in part of the neighbours' states, so its weight in the filled states and at the Fermi level can be too high.", "The remaining notes are on the crystal's structure and ground state.", "Sm is calculated as trivalent, with its 4f electrons held in the core, so their moment and levels are left out. Its PAW file is pslibrary's, regenerated with an added f projector that was set by agreement with VASP."], "values": {"filled_shells": {"Sm 5d": {"electrons_per_atom": 2.5, "centre_eV": -2.93, "lower_mark_eV": -6.2, "upper_mark_eV": -0.7}, "Co 3d": {"electrons_per_atom": 8.1, "centre_eV": -2.19, "lower_mark_eV": -3.7, "upper_mark_eV": -1.0}, "Al 3p": {"electrons_per_atom": 2.2, "centre_eV": -4.06, "lower_mark_eV": -8.3, "upper_mark_eV": -1.1}}, "states_at_the_fermi_level_per_eV_per_atom": 0.36, "mean_states_per_eV_per_atom_in_ranges_from_the_fermi_level": {"−1.5 to 0 eV": 0.45, "−0.3 to 0 eV": 0.26, "0 to 0.3 eV": 0.34, "0 to 1.5 eV": 0.41}, "shares_at_the_fermi_level_percent": {"Al 3p": 37, "Co 3d": 33, "Sm 5d": 15, "the rest": 15}, "states_at_the_fermi_level_per_eV_per_atom_of_its_element": {"Sm 5d": 0.6, "Co 3d": 0.64, "Al 3p": 0.18}}, "structure": {"cell": {"a": 12.363, "b": 14.268, "c": 3.962}, "sites": [["Sm", "4g", 0.1591, 0.1814, 0], ["Co", "4g", 0.0345, 0.5945, 0], ["Co", "4g", 0.1518, 0.9038, 0], ["Al", "2a", 0, 0, 0], ["Al", "2d", 0, 0.5, 0.5], ["Al", "4g", 0.0965, 0.7472, 0], ["Al", "4g", 0.1594, 0.4559, 0], ["Al", "4h", 0.0263, 0.8682, 0.5], ["Al", "4h", 0.0466, 0.3207, 0.5], ["Al", "4h", 0.1593, 0.6208, 0.5], ["Al", "4h", 0.1686, 0.0081, 0.5], ["Al", "4h", 0.236, 0.8276, 0.5]], "relaxed_in": "r²SCAN", "starting_structure": "a calculated one from the Materials Project"}, "ground_state": {"method": "r²SCAN", "program": "our DFT code", "energy_above_hull_meV_per_atom": 0, "magnetic_order_without_4f_moments": "none"}, "notes_on_the_results": {"notes": ["Within 1.5 eV of the Fermi level the density of states, per eV and atom and averaged over about 0.1 eV, is highest (0.75) at −1.15 eV. Within 1.5 eV of the Fermi level it is lowest (0.18) at −0.30 eV."]}, "run_times": {"this_property": ["Our DFT code, r²SCAN single point with density of states (44 atoms, 81 k-points, 510-point k-mesh for the density of states): 5.4 min on 16 vCPUs (AMD EPYC)."]}}